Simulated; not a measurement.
{"fragment": "cyclo[CH2CH2CHCHCH2CHCHCH]", "formula": "C8H11", "face": "Rh(100)", "about": "Part of a network of reactions for the thermal atomic layer deposition of Rh on itself. The slab was cut from the crystal at rev-vdW-DF2's lattice (a = 3.811 Å), and is 7.6 Å thick, with its lowest 60% of atoms held. In rev-vdW-DF2 its surface energy is 14% above that of the lowest face that was tried, (111). In rev-vdW-DF2's tests of this slab with Cl, CO and an adatom, a finer k-mesh than the energies' moved an energy of adsorption by up to 0.01 eV (0.6%), a wider cell (where the site was the same) by 0.007 eV (0.4%), and more held layers by 0.02 eV (1.1%), where the percentages are of those energies' mean size.", "method": "Plane-wave PAW DFT. rev-vdW-DF2 made the structures and vibrations, from starts that learned potentials proposed, and r²SCAN+rVV10, optB88-vdW and RPBE are single points on those structures. optB88-vdW is close kin to rev-vdW-DF2, so their agreement shows little, and RPBE has no dispersion, so it binds large fragments too weakly. A star marks what is adsorbed. Each fragment is alone in its cell on a clean face, where a film that grows is crowded and rough. Energies are electronic, with no zero-point energy unless they say so. The slab is Rh80, with its lowest 48 atoms held, in a cell of 1.16 nm² by 25 Å, with a dipole correction. Its k-mesh is 2×2 shifted for structures and 3×3 for energies, which are extrapolated from a Gaussian smearing of 0.2 eV. Each energy had a search for lower electronic states. rev-vdW-DF2's also tested for a magnet, and the other methods have spin only where it found one. Free molecules and solids were relaxed in rev-vdW-DF2 too, in cells and meshes of their own, and each method has one cutoff for them and the slab. Atoms count as bonded within 1.22 times the sum of their covalent radii plus 0.1 Å, and hollows of different stacking aren't told apart. Wavenumbers are with the slab held still, so by the reduced mass the stretch of a bond to one of its atoms is too low, by up to about half where that atom is much the lighter.", "search": "The learned potential PET-MAD relaxed 112 starts, which were made by docking it at random sites. It then tried 96 changes to the lowest. Another learned potential relaxed 144 more starts. DFT relaxed 5 of the proposed structures.", "known_errors": ["Against 9 binding energies of H, O and small molecules on Ru, Rh and Ir, derived from measurements, the mean absolute error was 0.33 eV (29% of the mean size) in rev-vdW-DF2, 0.49 (43%) in r²SCAN+rVV10, 0.33 (29%) in optB88-vdW and 0.29 (25%) in RPBE. In rev-vdW-DF2, all of them were too strong. RPBE's error is mostly that of NH₃ and two alkanes, which it binds too weakly or not at all. In rev-vdW-DF2, 7 differences between them of over 0.2 eV (0.61 on average) were 25% off, and 100% had the right sign. So rev-vdW-DF2 missed our pass mark (0.2 eV and 25%, with differences under 50% off and 85% right in sign). Trends between faces are barely tested. No measured case had a halogen, a precursor or a large ligand, or was on Mo or a compound.", "A random 75 early fragments were searched again, about three times as hard and from another seed. In rev-vdW-DF2 that found a state over 0.1 eV lower (3% of a mean formation energy) in 6 of them, by at most 0.8 eV. The larger ones among them had had about 50 to 65 starts on PET-MAD, where later ones have 112."], "first_starts_that_became_something_else_on_PET-MAD": {"cyclo[CCHCH2CH2CHCHCH2CH]* + H*": 8, "cyclo[CCH2CH2CHCHCHCH2CH]* + H*": 6, "cyclo[CCH2CHCHCH2CH2CHCH]* + H*": 5, "cyclo[CCH2CHCHCHCH2CH2CH]* + H*": 5, "others": 5}, "formation_energy_eV": {"reaction": "8 CH4(g) → cyclo[CH2CH2CHCHCH2CHCHCH]* + 10.5 H2(g)", "rev-vdW-DF2": 5.81, "r²SCAN+rVV10": 6.39, "optB88-vdW": 5.84, "RPBE": 8.96, "range": "3.15 eV, 47% of their mean size (0.58 eV without RPBE)", "signs": "agree"}, "in_rev-vdW-DF2": {"bonded": "C to 1 Rh (×5)", "bonds_to_the_slab_Å": {"C1–Rh(s)": [2.27], "C3–Rh(s)": [2.16], "C8–Rh(s)": [2.15], "C10–Rh(s)": [2.13], "C18–Rh(s)": [2.12]}, "own_bonds_Å": {"C1–C3": 1.42, "C3–C5": 1.52, "C5–C8": 1.52, "C8–C10": 1.46, "C10–C12": 1.52, "C12–C15": 1.53, "C1–C18": 1.46, "C15–C18": 1.53}, "bader_charge_e": -0.17, "bader_charges_e": {"C1": -0.1, "C3": -0.08, "C5": 0.06, "C8": -0.09, "C10": -0.1, "C12": 0.04, "C15": 0.05, "C18": -0.09}, "work_function_eV": {"clean": 5.37, "with_it": 4.39}, "d_band_centre_of_the_bonded_atoms_when_clean_eV": -1.69, "largest_move_of_a_slab_atom_Å": 0.14, "wavenumbers_cm-1": "58 84 103 165 174 244 271 299 331 361 376 459 513 550 628 651 714 732 777 797 806 830 868 912 929 965 986 1005 1029 1129 1162 1189 1196 1202 1239 1276 1286 1309 1325 1329 1353 1364 1394 1397 1428 1429 2807 2837 2844 2864 2865 2882 2902 2911 2960 2963 3000", "poses_and_their_eV_above_it_on_the_structures_mesh": [["C to 1 Rh (×5)", 0.0], ["C to 1 Rh (×3); C to 2 Rh (×2); H to 1 Rh (×2)", 0.25]], "structure_Å": "C1 0.00 0.00 2.06; H2 1.08 -0.25 2.06; C3 -0.87 -1.11 2.28; H4 -0.34 -2.03 2.56; C5 -2.28 -1.07 2.84; H6 -2.23 -0.70 3.89; H7 -2.61 -2.12 2.91; C8 -3.38 -0.32 2.09; H9 -4.36 -0.81 2.27; C10 -3.52 1.13 2.08; H11 -4.60 1.40 2.11; C12 -2.74 2.14 2.90; H13 -3.27 2.23 3.87; H14 -2.87 3.13 2.42; C15 -1.26 1.94 3.21; H16 -0.88 2.91 3.56; H17 -1.16 1.26 4.08; C18 -0.27 1.43 2.16; H19 0.68 1.98 2.26; Rh(s) -0.65 -1.02 0.14; Rh(s) -3.33 -0.97 0.04; Rh(s) -3.32 1.68 0.03; Rh(s) -0.61 1.71 0.09"}, "doubts": ["Some of these results are doubtful; see the notes after them."], "notes_on_the_results": {"doubts": ["In DFT 1 of its 5 starts didn't stay whole, and the lowest of those became cyclo[CH2CHCHCHCH2CHCHCH]* + H*, so this minimum may be a high and short-lived one, whose energy is no guide to how strongly the face binds it."]}, "run_times": ["a search for a fragment's poses with the learned potential PET-MAD (99 atoms): 821 s on 16 vCPUs (AMD EPYC).", "relaxations with a learned potential, and not DFT (99 atoms): 14 s on one shared H100.", "rev-vdW-DF2 relaxation of a slab, 6 runs (80 to 99 atoms): 67 to 636 s each on 16 vCPUs (AMD EPYC, Intel Xeon).", "rev-vdW-DF2 single point on a slab, with a search for lower electronic states, 3 runs (80 to 99 atoms): 36 to 860 s each on 16 vCPUs (AMD EPYC, Intel Xeon).", "r²SCAN+rVV10 single point on a slab, with a search for lower electronic states, 2 runs (80 to 99 atoms): 157 to 468 s each on 16 vCPUs (AMD EPYC, Intel Xeon).", "optB88-vdW single point on a slab, with a search for lower electronic states, 2 runs (80 to 99 atoms): 107 to 129 s each on 16 vCPUs (Intel Xeon).", "RPBE single point on a slab, with a search for lower electronic states, 2 runs (80 to 99 atoms): 69 to 153 s each on 16 vCPUs (Intel Xeon).", "rev-vdW-DF2 force constants of an adsorbate by finite differences in the DFT code, 4 runs (99 atoms): 543 to 2,028 s each on 16 vCPUs (AMD EPYC, Intel Xeon)."]}